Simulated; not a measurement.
{"formula": "Zn3WN4", "space_group": "I-42m", "property": "refractive index and optical absorption", "method": {"name": "r²SCAN by independent particles, moved to HSE06's gap, without excitons, local fields, phonons or spin–orbit coupling", "program": "dft", "known_error": "In our tests on 54 crystals with direct gaps over 1.2 eV, it missed the refractive index measured below the gap by 3% on average, while Abbe numbers were about a quarter too high, and absorption near the edge was often only half the measured."}, "notes": ["If p, d or f levels of W form a band edge, spin–orbit coupling mixes them, which can brighten a weak or forbidden transition, though not one that parity forbids, and can shrink the spread between polarisations.", "The onsets share the error of HSE06's gap. In our tests on 150 semiconductors to which it gave 1 to 4 eV, HSE06 missed the measured gap by 0.3 eV on average, and was up to about 1 eV too narrow in ionic ones.", "Coordinates of k are in the reciprocal axes of the conventional cell.", "The remaining notes are on the crystal's structure and ground state.", "The gap in r²SCAN is typically 20 to 30% too narrow, by our tests."], "caution": "Some of these results are doubtful; see the notes after them.", "structure": {"cell": {"a": 4.615, "c": 9.114}, "sites": [["Zn", "2a", 0, 0, 0], ["Zn", "4d", 0, 0.5, 0.25], ["W", "2b", 0, 0, 0.5], ["N", "8i", 0.2341, 0.2341, 0.3813]], "relaxed_in": "r²SCAN", "starting_structure": "a calculated one from the Alexandria database"}, "values": {"refractive_index_at_long_wavelengths": 2.49, "electronic_permittivity": 6.2, "refractive_index_at_589_nm": 2.6, "refractive_index_at_589_nm_by_polarisation": {"across c": 2.6, "along c": 2.62}, "birefringence_at_long_wavelengths": 0.014, "birefringence_at_589_nm": 0.02, "abbe_number": 18, "onset_of_direct_absorption_at_1_per_μm_eV": 3.66, "onset_above_band_gap_eV": 0.33, "onset_of_direct_absorption_at_10_per_μm_eV": 4.15, "direct_absorption_at_589_nm_per_μm": 0, "efficiency_of_an_ideal_solar_cell_0.5_μm_thick_by_direct_absorption_percent": 0.6}, "ground_state": {"method": "r²SCAN", "program": "dft", "energy_above_hull_meV_per_atom": 11, "magnetic_order": "none"}, "notes_on_the_results": {"notes": ["Every transition is moved up by 0.87 eV, which makes the least direct gap 3.51 eV, as in HSE06. The band gap in HSE06 is 3.33 eV, and without phonons nothing is absorbed between the two.", "The transition across r²SCAN's least direct gap, at the zone-boundary point k = (0, 0, 1), is weak: its Kane energy 2|p|²/m is 0.07 eV, as a mean over polarisations (0.11 across c and 0.00 along c). That is summed over the 2 transitions within about 0.03 eV of the lowest. The first transition at that point whose mean Kane energy is 1 eV or more lies 1.30 eV higher.", "Some polarisation reaches 1 per μm at 3.61 eV, and at 3.88 eV all of them do, a spread of 0.27 eV. By axis, it is first reached at 3.61 eV across c and 3.88 eV along c.", "Up to 11 eV, the mean ε₂, smoothed, has peaks of 10 at 5.3 eV and 11 at 7.1 eV.", "Spin–orbit coupling, which is left out, narrows the least direct gap by 0.07 eV, and may move the onsets by as much.", "The remaining notes are on the crystal's structure and ground state.", "The crystal lies 11 meV per atom above another structure of this formula, one from the Materials Project in space group Pmn2_1."]}, "run_times": {"this_property": ["HSE06 single point with band energies (8 atoms, 5×5×5 k-mesh, bands at 3 k-points): 16 s on 16 vCPUs (AMD EPYC).", "r²SCAN single point with independent-particle optics, 2 runs (8 atoms, 200 k-points): 10 s (1 k-point for the optics, 18 empty bands) and 1.8 min (28 empty bands) on 4 vCPUs (AMD EPYC).", "Together these used 12 vCPU-minutes."]}}